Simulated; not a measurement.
{"formula": "RbNa3S2", "space_group": "C2/m", "property": "spin–orbit splittings at the band edges", "method": {"name": "r²SCAN with spin–orbit coupling", "program": "dft", "known_error": "In our tests on 11 semiconductors with no atom heavier than tellurium, r²SCAN's split-off energies were typically 5% under the measured ones (in Carrier and Wei, arXiv:cond-mat/0403409), while its gaps are usually too narrow, and its spin splittings have had only one test against measurement (Sakano et al., arXiv:1205.3005)."}, "notes": ["The bands, and so the gap, were made self-consistent with spin–orbit coupling, with no atom moved.", "The crystal has an inversion, which with time reversal keeps every level twofold, so no band's spins are split.", "Coordinates of k are in the reciprocal axes of the conventional cell.", "The remaining notes are on the crystal's structure and ground state.", "The gap in r²SCAN+rVV10 is typically 20 to 30% too narrow, by our tests."], "structure": {"cell": {"a": 17.977, "b": 4.47, "c": 11.106, "beta": 101.03}, "sites": [["Rb", "2a", 0, 0, 0], ["Rb", "4i", 0.1613, 0, 0.7107], ["Na", "2d", 0, 0.5, 0.5], ["Na", "4i", 0.0447, 0, 0.3177], ["Na", "4i", 0.217, 0, 0.396], ["Na", "4i", 0.324, 0, 0.0362], ["Na", "4i", 0.3789, 0, 0.7908], ["S", "4i", 0.1896, 0, 0.1353], ["S", "4i", 0.357, 0, 0.5391], ["S", "4i", 0.463, 0, 0.2134]], "relaxed_in": "r²SCAN+rVV10", "starting_structure": "a calculated one from the Alexandria database"}, "values": {"r²SCAN_gap_without_the_coupling_eV": 2.44, "r²SCAN_gap_with_the_coupling_eV": 2.44, "valence_top_at": "zone-boundary point k = (1, 0, −0.5)", "conduction_bottom_at": "Γ", "valence_spin_splitting_meV": 0, "valence_spin_splitting_coefficient_α_eV_Å": 0, "conduction_spin_splitting_meV": 0, "conduction_spin_splitting_coefficient_α_eV_Å": 0}, "ground_state": {"method": "r²SCAN+rVV10", "program": "dft", "energy_above_hull_meV_per_atom": 70, "magnetic_order": "none"}, "notes_on_the_results": {"notes": ["Without the coupling, neither edge is a threefold level that lies clear of the other bands, so no split-off energy is given."]}, "run_times": {"this_property": ["r²SCAN single point (18 atoms, 25 k-points): 10 s on 4 vCPUs (Intel Xeon).", "r²SCAN single point (18 atoms, 108 k-points): 11 s on 16 vCPUs (Intel Xeon).", "r²SCAN single point with band energies, 2 runs (18 atoms, 25 k-points): 5 s (bands at 22 k-points) and 8 s (bands at 63 k-points) on 16 vCPUs (Intel Xeon).", "r²SCAN+SOC single point with band energies (18 atoms, 25 k-points, with a search for the band edges over many further k-points): 23 s on 16 vCPUs (Intel Xeon).", "Together these used 13 vCPU-minutes."]}}